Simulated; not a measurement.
{"formula": "GdFe3(BO3)4", "space_group": "R32", "property": "an insulator's band gap by Slater's half-occupation idea, a semilocal stand-in for GW", "method": {"name": "the DFT-1/2 method, starting from the crystal as relaxed in r²SCAN+U (U = 2.5 eV on Fe)", "program": "VASP 6.6.1; Quantum ESPRESSO 7.5 for the free atoms' tabulated potentials", "run_in": "PBEsol-1/2", "in_general": "Ferreira, Marques and Teles's method (2008) adds to PBEsol the change in an atom's potential on losing half an electron, cut off to give the widest gap. It is self-consistent, without spin–orbit coupling. Against Tran and Blaha's measured gaps (2017), ours average 0.3 eV too wide for 32 semiconductors (at worst 1.0), and too narrow for five wide-gap oxides (0.5), seven wide-gap halides (1.0), and copper(I) oxide and halides (0.9). Quantum ESPRESSO's atomic code gives that change in the potential, and VASP the levels. Our own scripts trim the change, add it to the PAW data, choose the shells and radii, and find the band edges.", "caveats": ["The method is poor for magnets. In our tests the gaps of Fe₂O₃, MnO and NiO lay 0.6, 1.6 and 3.3 eV under the measured ones, Cr₂O₃'s wasn't widened, and CoO's and EuO's stayed closed. Both spins have the same correction here, but Doumont, Tran and Blaha (2019) did little better on the first five with one that depends on the spin. It can also err the other way: ferromagnetic GdN got a least direct gap of 1.9 eV, for a measured optical gap of 0.9 (Trodahl et al., 2007).", "Its base functional and its rule for d shells were kept here partly because the alternatives overshot measured gaps further, and this crystal may have been among those compared."]}, "notes": ["The method is poor for magnets. In our tests the gaps of Fe₂O₃, MnO and NiO lay 0.6, 1.6 and 3.3 eV under the measured ones, Cr₂O₃'s wasn't widened, and CoO's and EuO's stayed closed. Both spins have the same correction here, but Doumont, Tran and Blaha (2019) did little better on the first five with one that depends on the spin. It can also err the other way: ferromagnetic GdN got a least direct gap of 1.9 eV, for a measured optical gap of 0.9 (Trodahl et al., 2007)."], "caution": "Some of these results are doubtful; see the notes after them.", "values": {"band_gap_in_PBEsol-1/2_in_eV": 2.13, "excess_of_the_least_direct_gap_over_the_band_gap_in_PBEsol-1/2_in_eV": 0.03}, "structure": {"cell": {"a": 9.578, "c": 7.6}, "sites": [["Gd", "3a", 0, 0, 0], ["Fe", "9d", 0.5488, 0, 0], ["B", "3b", 0, 0, 0.5], ["B", "9e", 0.4489, 0, 0.5], ["O", "9e", 0.5923, 0, 0.5], ["O", "9e", 0.8562, 0, 0.5], ["O", "18f", 0.0237, 0.2112, 0.1826]], "relaxed_in": "r²SCAN+U (U = 2.5 eV on Fe)", "starting_structure": "a measured one from the Crystallography Open Database"}, "notes_on_the_results": {"notes": ["Band gap in PBEsol-1/2, by VASP, on the structure and in the magnetic order that r²SCAN+U gave: 2.13 eV, indirect. The least direct gap is 2.16 eV. That is in the zone of the magnetic cell, which is twice as large as the crystal's primitive cell and folds its bands. It began from free atoms with the ground state's moments, so a shell that has a choice of orbitals may have filled others than the ground state's.", "In plain PBEsol, the valence top's projection on the atoms' orbitals is 51% O p and 44% Fe d. Half an electron was taken from O 2p.", "The radii were scanned on a coarser k-mesh, where plain PBEsol gives a gap of 0.95 eV. With O 2p's potential cut off at 1.34, 1.57 and 1.83 Å, the gap is 2.07, 2.13 and 1.85 eV, against 0.95 without it, so 1.49 Å was taken, at the peak of a curve through those. With Fe 3d's potential cut off at 0.48, 0.56 and 0.66 Å, the gap is 2.07, 1.99 and 1.87 eV, against 2.13 without it, so it was left out.", "With the correction, the projection is 56% Fe d and 40% O p at the valence top, and 94% Fe d at the conduction bottom. Both edges have much Fe d in them. The correction lowers all of a shell's orbitals alike, so the method is unreliable for such a gap.", "Band gap in r²SCAN+U itself, by our DFT code in the ground state: 2.67 eV, indirect.", "Moments within atomic spheres in PBEsol-1/2: Gd 6.87 μB (r²SCAN+U has 6.90), Fe 4.06 μB (r²SCAN+U has 4.04)."], "on_the_method": {"caveats": ["The least direct gap is 2.16 eV. That is in the zone of the magnetic cell, which is twice as large as the crystal's primitive cell and folds its bands. It began from free atoms with the ground state's moments, so a shell that has a choice of orbitals may have filled others than the ground state's.", "With the correction, the projection is 56% Fe d and 40% O p at the valence top, and 94% Fe d at the conduction bottom. Both edges have much Fe d in them. The correction lowers all of a shell's orbitals alike, so the method is unreliable for such a gap."]}}, "run_times": {"this_calculation": ["VASP, PBEsol-1/2 ground state and band-edge search, with the coarser runs that choose the correction (40 atoms, 3×3×3 k-mesh, spin-polarised): 3.7 h on 16 vCPUs (Intel Xeon)."]}}